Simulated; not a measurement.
{"formula": "Ca5Pd2Ag", "space_group": "I4/mcm", "property": "orbital make-up of the electronic states", "method": {"name": "r²SCAN, with Löwdin's projections of the states", "program": "our DFT code", "known_error": "In our tests on 61 crystals, our DFT code and VASP agreed within 0.05 eV on a centre and 1 point on a share nine times in ten, but another choice of orbitals often changes a share by 10 to 60% of itself, and typically moves a centre by 0.1 eV, or by 0.3 for an early metal's d and 0.7 for a metal's p."}, "notes": ["Our DFT code projects the states on free atoms' orbitals, made orthogonal by Löwdin's method, and our own script averages over energy, so counts and shares are approximate.", "A shell's centre is the mean energy of the middle 80% of its filled states, over all its element's atoms, and its marks are the means around their 10% and 90% points. Its count includes its share of the bonds, so a formally empty shell has one too.", "Energies are from the Fermi level, and states are counted down to −12 eV. A shell may have gaps between its marks, so its centre is a mean and needn't be a level. Weight in a distant band can pull a mark far out, and the centre too.", "Densities of states are of both spins, and are converged to about 5%, except beside narrow peaks and in dips. Those at the Fermi level are averaged over about 0.1 eV, so beside a steep edge they take in its tail.", "The empty d shell of Ca is projected on for the shares, and not for the counts.", "The d shell of Ca is wide enough to take in part of the neighbours' states, so its weight at the Fermi level can be too high."], "caution": "Some of these results are doubtful; see the notes after them.", "values": {"filled_shells": {"Pd 4d": {"electrons_per_atom": 9.7, "centre_eV": -2.99, "lower_mark_eV": -3.6, "upper_mark_eV": -2.3}, "Ag 4d": {"electrons_per_atom": 9.9, "centre_eV": -4.88, "lower_mark_eV": -4.9, "upper_mark_eV": -4.8}}, "states_at_the_fermi_level_per_eV_per_atom": 0.63, "mean_states_per_eV_per_atom_in_ranges_from_the_fermi_level": {"−1.5 to 0 eV": 0.41, "−0.3 to 0 eV": 0.51, "0 to 0.3 eV": 0.59, "0 to 1.5 eV": 0.84}, "shares_at_the_fermi_level_percent": {"Ca 3d": 48, "Pd 4d": 4, "Ag 4d": 1, "the rest": 48}, "states_at_the_fermi_level_per_eV_per_atom_of_its_element": {"Ca 3d": 0.49, "Pd 4d": 0.089, "Ag 4d": 0.027}}, "structure": {"cell": {"a": 7.793, "c": 14.471}, "sites": [["Ca", "4c", 0, 0, 0], ["Ca", "16l", 0.1676, 0.6676, 0.1374], ["Pd", "8h", 0.3728, 0.8728, 0], ["Ag", "4a", 0, 0, 0.25]], "relaxed_in": "r²SCAN", "starting_structure": "a calculated one from the Alexandria database"}, "ground_state": {"method": "r²SCAN", "program": "our DFT code", "energy_above_hull_meV_per_atom": 0, "magnetic_order": "none"}, "notes_on_the_results": {"notes": ["Within 1.5 eV of the Fermi level the density of states, per eV and atom and averaged over about 0.1 eV, is highest (1.63) at the upper end of that range. Within 1.5 eV of the Fermi level it is lowest (0.28) at −0.85 eV.", "The rest of the states lies in shells that aren't named, such as most elements' outer s, or in no orbital, as between the atoms. At the Fermi level it is so large that the named shells are a poor description. Most metals' empty p shells aren't projected on, so their neighbours' counts and shares take in part of that weight."]}, "run_times": {"this_property": ["Our DFT code, r²SCAN single point with density of states, 2 runs (16 atoms, 5×5×5 k-mesh, 10×10×10 k-mesh for the density of states): 40 to 45 s each on 16 vCPUs (AMD EPYC).", "Of these, the runs added for the analysis of the shells (methods run: r²SCAN) used 11 vCPU-minutes.", "Of these, the runs added for the analysis of the Fermi level (methods run: r²SCAN) used 12 vCPU-minutes.", "A calculation may also rest on runs that weren't added for it."]}}